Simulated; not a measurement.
{"formula": "YMgNi4", "space_group": "F-43m", "property": "surface energy and work function", "of": {"face": "(1 1 1)", "terminations": ["half a plane of Ni, with Y at 0.52 Å beneath it as cut", "half a plane of Ni, with Mg at 0.48 Å beneath it as cut"]}, "method": {"name": "r²SCAN on a slab", "program": "dft", "known_error": "In our r²SCAN tests on four faces of Fe and Ni, work functions were 0.25 to 1.0 eV too low, and Fe's mean surface energy matched measurement; other magnets' are untested."}, "notes": ["The slab was started in the crystal's magnetic order, and no other was tried at the face.", "The surface stress is rough: in our test on one face of a metal, it went from 0.8 to 1.9 N/m with the mesh and the thickness.", "The cut leaves half of one plane on each side, and a face that ends in a whole plane can have very different values.", "The cut breaks 21.6 Mg–Ni (2.88 Å), 21.6 Y–Ni (2.88 Å), 14.4 Ni–Ni (2.43 to 2.48 Å) and 14.4 Y–Mg (3.01 Å) bonds per nm², for the two new faces together.", "The slab's two sides differ, so its energy and stress are their means, and any pair of numbers is in the order of the terminations.", "The slab is bare and stoichiometric. A learned potential (PET-OMat) chose its cut and starting positions, from which r²SCAN relaxed it, with its middle held. A reconstruction may have been missed, and no other thickness was tried."], "caution": "The crystal's structure or ground state is in some doubt; see the notes after the results.", "structure": {"cell": {"a": 6.944}, "sites": [["Y", "4a", 0, 0, 0], ["Mg", "4c", 0.25, 0.25, 0.25], ["Ni", "16e", 0.6236, 0.6236, 0.6236]], "relaxed_in": "r²SCAN", "starting_structure": "a calculated one from the Materials Project", "slab": {"atoms": 36, "thickness_A": 12.0, "surface_cell": {"a": 4.91, "b": 8.5, "gamma": 90.0}}}, "values": {"mean_surface_energy_J_per_m2": 1.92, "work_function_eV": [3.1, 3.49], "mean_tensile_surface_stress_averaged_over_directions_N_per_m": 2.5, "outer_atoms_move_out_from_slab_middle_A": [{"Ni": -0.17}, {"Ni": -0.17}]}, "ground_state": {"method": "r²SCAN", "program": "dft", "energy_above_hull_meV_per_atom": 0, "magnetic_order": "ferromagnetic", "kind_of_order_is_decided_in_this_method": false}, "notes_on_the_results": {"notes": ["Another cut of this face gives 1.9 J/m², as the mean of its two sides.", "Another cut of this face gives 1.84 J/m², as the mean of its two sides.", "The remaining notes are on the crystal's structure and ground state.", "The magnetic order is undecided, since the lowest states are too close to rank with confidence. DFT often gives a metal weak moments that the real one lacks, so this one's may not be real."]}, "run_times": {"this_property": ["The learned potential PET-OMat, first guess at the structure, which DFT may not use (6 atoms): 7 s on 4 vCPUs (AMD EPYC).", "The learned potential PET-OMat, screening and relaxations of candidate slabs, 3 runs (at most 96 atoms): from 58 s (1 face) to 2.5 min (7 faces) on 16 vCPUs (AMD EPYC), summing to 4.5 min.", "r²SCAN relaxation in a fixed cell, 8 runs (spin-polarised, cell with vacuum, 4 steps): from 47 s (18 atoms, 64 k-points) to 3.9 min (60 atoms, 20 k-points) on 16 vCPUs, summing to 14 min.", "r²SCAN single point, 12 runs (spin-polarised): from 18 s (18 atoms, 121 k-points, cell with vacuum) to 4.9 min (60 atoms, 42 k-points, cell with vacuum) on 16 vCPUs, summing to 22 min.", "r²SCAN single point, 2 runs (6 atoms, spin-polarised): 2.6 min (2,057 k-points) and 3.1 min (2,299 k-points) on 4 vCPUs (Intel Xeon).", "Together these used 11 vCPU-hours.", "These runs were for 8 cuts of its faces together."]}}